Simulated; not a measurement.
{"formula": "SrTeO3·H2O", "space_group": "P2_1/c", "property": "surface energy and band edges", "of": {"face": "(1 1 0)", "termination": "Te, with H at 0.31 Å beneath it as cut"}, "method": {"name": "r²SCAN+rVV10 on a slab, with HSE06 for the band edges that are marked so", "program": "dft", "known_error": "In our tests on ten faces, ionisation energies were on average 0.4 eV off in HSE06 and 0.8 in r²SCAN, and up to 1.1 and 1.7 too low (MgO), and seven faces' affinities 0.3 and 0.4 eV off on average, and up to 0.9 and 1.2; the surface energy is untested."}, "notes": ["The band edges are the crystal's own, and leave out the face's states in the gap.", "Layers, chains or molecules can stay where the learned potential left them, with forces under the limit, so the outer atoms' moves are unsure.", "The cut breaks 4.7 Sr–O (2.61 to 2.66 Å) and 2.4 Te–O (1.87 Å) bonds per nm², besides 2.4 H–O (1.73 Å) contacts, for the two new faces together.", "The slab is bare and stoichiometric. A learned potential (PET-OMat) chose its cut and starting positions, from which r²SCAN+rVV10 relaxed it, with its middle held. A reconstruction may have been missed.", "The values leave out spin–orbit coupling.", "The remaining notes are on the crystal's structure and ground state.", "The gap in r²SCAN+rVV10 is typically 20 to 30% too narrow, by our tests."], "caution": "Some of these results are doubtful; see the notes after them.", "values": {"surface_energy_J_per_m2": 0.5, "ionisation_energy_eV": 6.21, "electron_affinity_eV": 1.92, "ionisation_energy_hse06_eV": 6.75, "electron_affinity_hse06_eV": 1.54, "gap_at_face_eV": 4.06, "filled_surface_states_above_valence_top_eV": 0.22, "tensile_surface_stress_averaged_over_directions_N_per_m": 0.2, "outer_atoms_move_out_from_slab_middle_A": {"Te": -0.1}}, "structure": {"cell": {"a": 7.647, "b": 7.13, "c": 8.286, "beta": 107.27}, "sites": [["Sr", "4e", 0.1028, 0.143, 0.3361], ["H", "4e", 0.3039, 0.053, 0.709], ["H", "4e", 0.4913, 0.0817, 0.6688], ["Te", "4e", 0.2909, 0.6801, 0.5076], ["O", "4e", 0.0669, 0.6924, 0.9493], ["O", "4e", 0.2002, 0.0187, 0.8571], ["O", "4e", 0.2801, 0.5806, 0.7135], ["O", "4e", 0.357, 0.0832, 0.616]], "relaxed_in": "r²SCAN+rVV10", "starting_structure": "a calculated one from the Materials Project", "slab": {"atoms": 128, "thickness_A": 20.4, "surface_cell": {"a": 8.29, "b": 10.46, "gamma": 77.5}}}, "ground_state": {"method": "r²SCAN+rVV10", "program": "dft", "energy_above_hull_meV_per_atom": 0, "magnetic_order": "none"}, "notes_on_the_results": {"notes": ["Relaxing forms new Te–O bonds of 1.88 Å in place of severed ones.", "It moves H atoms by up to 1.6 Å, so the values are of a face that has rearranged, and may no longer end as it was cut."]}, "run_times": {"this_property": ["The learned potential PET-OMat, first guess at the structure, which DFT may not use (32 atoms): 19 s on 4 vCPUs (AMD EPYC).", "The learned potential PET-OMat, screening and relaxations of candidate slabs, 3 runs (at most 128 atoms): from 3.8 min (1 face) to 14 min (14 faces) on 16 vCPUs, summing to 23 min.", "r²SCAN+rVV10 relaxation in a fixed cell, 6 runs (cell with vacuum): from 35 s (96 atoms, 6 k-points, 5 steps) to 3.8 min (96 atoms, 4 k-points, 18 steps) on 16 vCPUs (Intel Xeon), summing to 9.5 min.", "r²SCAN+rVV10 single point, 12 runs: from 9 s (32 atoms, 36 k-points) to 78 s (96 atoms, 9 k-points, cell with vacuum) on 16 vCPUs (Intel Xeon), summing to 6.7 min.", "r²SCAN+rVV10 single point with band energies, 4 runs: from 10 s (32 atoms, 3×3×3 k-mesh, bands at 1 k-point) to 3.6 min (128 atoms, 6 k-points, bands at 17 k-points, cell with vacuum) on 16 vCPUs (Intel Xeon), summing to 7.8 min.", "r²SCAN+rVV10 single point with band energies (32 atoms, 18 k-points, bands at 1 k-point): 19 s on 4 vCPUs (Intel Xeon).", "HSE06 single point, 4 runs: from 19 s (32 atoms, 18 k-points) to 3.1 min (96 atoms, 4 k-points, cell with vacuum) on 16 vCPUs, summing to 6.0 min.", "Together these used 14 vCPU-hours.", "These runs were for 3 cuts of its faces together."]}}